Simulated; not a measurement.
{"formula": "Sr3AgFe2O8", "space_group": "Pmm2", "property": "plasma frequency and Fermi velocity", "method": {"name": "r²SCAN+U (U = 2.5 eV on Fe)", "program": "The DFT code and BoltzTraP2 26.3.1", "known_error": "In our tests on 28 metals, its plasma frequencies missed the measured ones by 13% in the median and were mostly too high, most of all in the magnets Fe and FeSn, at 1.7 and 2.6 times the measured."}, "notes": ["BoltzTraP2 interpolated the bands from 318 irreducible k-points. The sums over the Fermi surface are at 300 K, without spin–orbit coupling. The plasma frequency is Drude's, unscreened. All electrons are taken to have one mean free path λ, which isn't calculated. Correlations that make electrons heavier are left out.", "These figures depend on the U, and this method can leave a real Mott insulator metallic.", "These are the figures of the magnetic order that is given, and can change much with that order.", "The remaining notes are on the crystal's structure and ground state.", "r²SCAN+U can choose the wrong magnetic order, or give one to a crystal that really has none."], "caution": "The crystal's structure or ground state is in some doubt; see the notes after the results.", "structure": {"cell": {"a": 3.896, "b": 12.167, "c": 3.779}, "sites": [["Ag", "1a", 0, 0, 0], ["Sr", "1d", 0.5, 0.5, 0.4677], ["Sr", "2h", 0.5, 0.1878, 0.4648], ["Fe", "2g", 0, 0.3402, 0.9672], ["O", "1b", 0, 0.5, 0.9675], ["O", "1c", 0.5, 0, 0.1285], ["O", "2g", 0, 0.1674, 0.9586], ["O", "2g", 0, 0.3343, 0.4676], ["O", "2h", 0.5, 0.3368, 0.9694]], "relaxed_in": "r²SCAN+U (U = 2.5 eV on Fe)", "starting_structure": "a calculated one, made by putting other elements into a structure from the Materials Project or the Crystallography Open Database and relaxing it with the learned potential PET-OMat"}, "values": {"plasma_frequency_eV": 2.08, "rms_fermi_velocity_1e5_m_per_s": 4.36, "resistivity_times_mean_free_path_1e-16_ohm_m2": 52.2, "lowest_plasma_frequency_eV": 1.36, "highest_plasma_frequency_eV": 2.69, "resistivity_times_mean_free_path_along_best_axis_1e-16_ohm_m2": 31.6, "resistivity_times_mean_free_path_along_worst_axis_1e-16_ohm_m2": 101}, "ground_state": {"method": "r²SCAN+U", "program": "dft", "energy_above_hull_meV_per_atom": 24, "magnetic_order": "antiferromagnetic"}, "notes_on_the_results": {"notes": ["The plasma frequency is 2.69 eV along a, 1.95 along c and 1.36 along b, with a root mean square of 2.08. On their own k-mesh, these sums have 0.11 states per eV and atom at the Fermi level.", "The resistivity times λ is 31.6 × 10⁻¹⁶ Ω m² along a, 62.4 along c and 101 along b, with a harmonic mean of 52.2.", "The remaining notes are on the crystal's structure and ground state.", "The crystal comes out as a metal with its U, which suits insulators: a U favours moments, and an order of charges or orbitals that would open a gap can be missed."]}, "run_times": {"this_property": ["r²SCAN+U single point with band energies, 3 runs (14 atoms, 486 k-points, spin-polarised): from 53 s (bands at 124 k-points) to 78 s (bands at 320 k-points) on 16 vCPUs (AMD EPYC), summing to 3.3 min.", "BoltzTraP2, band interpolation and Boltzmann transport, 2 runs (14 atoms, 8 bands): 4 s (318 irreducible k-points) and 5 s (124 irreducible k-points) on 4 vCPUs (Intel Xeon).", "Together these used 53 vCPU-minutes."]}}